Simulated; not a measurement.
{"formula": "Mn6O11F", "space_group": "Amm2", "property": "relaxed structure and formation energy", "method": {"name": "r²SCAN+U (U = 1.7 eV on Mn)", "program": "dft", "known_error": "On oxides and halides with a U in our tests, it missed measured formation enthalpies by 0.03 eV per atom and volumes by 1% on average. Its competing phases and elements may have used any of our builds. Put on one zero, their energies agreed within 0.13 meV per atom in nine of ten, but about one magnetic run in fifty ended in another state."}, "notes": ["A learned potential took the relaxation's first steps, and DFT finished it. No distortion of lower symmetry was looked for, except any that an order of spins or orbitals brings, so the crystal may be unstable against one.", "The hull is built from a list of measured and predicted phases of these elements, in the same method. Most of those were relaxed by a learned potential and then loosely by DFT, which in a few left the potential's cell as it was.", "The energies of the metals with a U, and of O₂, F₂ and Cl₂, each have a shift that is fitted to measured formation enthalpies.", "In our tests on fluorides of Cr and Co, the method favoured the metal's higher valence by about 0.2 eV per metal atom, which bears on the energy above the hull.", "The states at the Fermi level are averaged over about 0.1 eV.", "A label such as Mn1 counts that element's sites, in the structure's order.", "The formation energy is relative to Mn's fitted energy, O₂'s fitted energy and F₂'s fitted energy.", "The relaxed crystal is itself among the listed phases, one from the Materials Project.", "r²SCAN+U can choose the wrong magnetic order, or give one to a crystal that really has none."], "caution": "Some of these results are doubtful; see the notes after them.", "values": {"formation_energy_eV_per_atom": -1.903, "energy_above_hull_meV_per_atom": 26, "band_gap_eV": 0.0, "states_at_fermi_level_per_eV_per_atom": 0.14, "unenhanced_sommerfeld_coefficient_mJ_per_K2_per_mol_of_atoms": 0.32, "density_g_per_cm3": 5.08, "volume_Å3_per_atom": 9.53, "magnetic_order": "ferrimagnetic", "kind_of_order_is_decided_in_this_method": false, "net_moment_μB_per_formula_unit": 13.0, "dimensions_of_bonding": 3, "is_polar": true, "nearest_neighbours_Å": {"Mn–O": 1.84, "Mn–F": 2.01}, "neighbours": {"Mn1": "5 O (1 at 1.84 and 4 at 1.89 Å) and 1 F at 2.01 Å [MnO₅F octahedron, angles 79 to 101°]", "Mn2, Mn3, Mn4 and Mn5": "6 O at 1.89 to 1.93 Å [MnO₆ octahedron, angles 79 to 101°]", "Mn6": "4 O (2 at 1.86 and 2 at 1.89 Å) and 2 F at 2.04 Å [MnO₄F₂ octahedron, angles 83 to 104°]", "O1, O2, O3, O4, O6, O7 and O8": "3 Mn at 1.84 to 1.93 Å", "O5": "3 Mn (2 at 1.86 and 1 at 1.92 Å)", "F": "3 Mn (1 at 2.01 and 2 at 2.04 Å)"}, "shortest_distances_of_other_pairs_Å": {"Mn–Mn": 2.92}, "lowest_mixture_of_other_formulas": [{"formula": "MnO2", "space_group": "P4_2/mnm", "share_of_atoms": 0.917, "formation_energy_eV_per_atom": -1.836, "structure_is_from": "the Materials Project"}, {"formula": "MnF2", "space_group": "P4_2/mnm", "share_of_atoms": 0.083, "formation_energy_eV_per_atom": -2.953, "structure_is_from": "the Materials Project"}], "energy_above_that_mixture_meV_per_atom": 26}, "structure": {"cell": {"a": 2.917, "b": 6.209, "c": 18.946}, "sites": [["Mn", "2a", 0, 0, 0], ["Mn", "2a", 0, 0, 0.3268], ["Mn", "2a", 0, 0, 0.6567], ["Mn", "2b", 0.5, 0, 0.1621], ["Mn", "2b", 0.5, 0, 0.4927], ["Mn", "2b", 0.5, 0, 0.8185], ["O", "2a", 0, 0, 0.0971], ["O", "2a", 0, 0, 0.2259], ["O", "2a", 0, 0, 0.4287], ["O", "2a", 0, 0, 0.5561], ["O", "2a", 0, 0, 0.7578], ["O", "4e", 0.5, 0.1934, 0.9941], ["O", "4e", 0.5, 0.1946, 0.6584], ["O", "4e", 0.5, 0.1965, 0.3277], ["F", "2a", 0, 0, 0.8941]], "relaxed_in": "r²SCAN+U (U = 1.7 eV on Mn)", "before_relaxation": {"source": "a calculated one from the Materials Project", "space_group": "Amm2", "cell": {"a": 2.967, "b": 6.319, "c": 19.333}, "sites": [["Mn", "2a", 0, 0, 0], ["Mn", "2a", 0, 0, 0.3259], ["Mn", "2a", 0, 0, 0.656], ["Mn", "2b", 0.5, 0, 0.1615], ["Mn", "2b", 0.5, 0, 0.4925], ["Mn", "2b", 0.5, 0, 0.8187], ["O", "2a", 0, 0, 0.0967], ["O", "2a", 0, 0, 0.2255], ["O", "2a", 0, 0, 0.428], ["O", "2a", 0, 0, 0.5565], ["O", "2a", 0, 0, 0.758], ["O", "4e", 0.5, 0.1932, 0.992], ["O", "4e", 0.5, 0.1946, 0.6592], ["O", "4e", 0.5, 0.1968, 0.3274], ["F", "2a", 0, 0, 0.8918]]}}, "notes_on_the_results": {"notes": ["Through its 5 O and 1 F, Mn1 shares edges with 2 Mn, and corners with 8 Mn (Mn–O/F–Mn 129 to 134°). Through their 6 O, Mn2 to Mn5 each share edges with 2 Mn, and corners with 8 Mn (Mn–O–Mn 128 to 130°). Through its 4 O and 2 F, Mn6 shares edges with 2 Mn, and corners with 8 Mn (Mn–O/F–Mn 128 to 134°).", "Another structure of this formula, one from the Materials Project in space group C2, lies 3 meV per atom above the crystal, which counts as a tie, and has nearly the same volume.", "The magnetic order is undecided, since the lowest states are too close to rank with confidence.", "Occupations of the d shells' natural orbitals, out of 1 for each spin, with U = 1.7 eV on Mn: Mn1, majority 0.99 × 3, 0.54, 0.48 and minority 0.32, 0.26, 0.14 × 2, 0.08; Mn2, majority 0.99 × 2, 0.98, 0.55, 0.52 and minority 0.29, 0.28, 0.13, 0.12, 0.08; Mn3, majority 0.99 × 2, 0.98, 0.53, 0.51 and minority 0.31, 0.28, 0.14, 0.12, 0.08; Mn4, majority 0.99 × 2, 0.98, 0.53 × 2 and minority 0.29, 0.28, 0.13, 0.12, 0.07. Other sites are left out.", "The electrons with a U may settle in several states, and this is the lowest that a search found in this cell.", "The crystal comes out as a metal with its U, which suits insulators: a U favours moments, and an order of charges or orbitals that would open a gap can be missed."]}, "run_times": {"relaxation_and_ground_state": ["The learned potential PET-OMat, first guess at the structure, which DFT may not use (18 atoms): 9 s on 4 vCPUs (AMD EPYC).", "r²SCAN+U single point, 34 runs (18 atoms, spin-polarised): from 14 s (35 k-points, light settings) to 62 s (48 k-points) on 4 vCPUs, summing to 20 min.", "r²SCAN+U single point, 33 runs (spin-polarised): from 13 s (36 atoms, 60 k-points, light settings) to 87 s (72 atoms, 72 k-points, light settings) on 16 vCPUs (AMD EPYC), summing to 14 min.", "r²SCAN+U search for the lowest filling of the orbitals, 2 runs (18 atoms, 18 k-points, spin-polarised, light settings): 25 to 65 s each on 4 vCPUs.", "r²SCAN+U relaxation, 8 runs (spin-polarised): from 21 s (18 atoms, 264 k-points, 6 steps) to 72 s (36 atoms, 64 k-points, 10 steps) on 16 vCPUs (AMD EPYC), summing to 6.3 min.", "r²SCAN+U single point with band energies, 2 runs (18 atoms, 520 k-points, spin-polarised): 28 s (bands at 4 k-points) and 38 s (bands at 221 k-points) on 16 vCPUs (AMD EPYC).", "Together these used 7.0 vCPU-hours."]}}